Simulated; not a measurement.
{"material": "amorphous Sb₂₅Ga₆Si₆Se₆₃", "family": "chalcogenide glasses", "design": {"Ge": 0, "As": 0, "Sb": 25, "Si": 6, "Ga": 6, "chalcogens": {"Se": 100}}, "nominal_atomic_percent": {"Sb": 25, "Ga": 6, "Si": 6, "Se": 63.0}, "method": "One small cell of this glass, which a learned potential quenched from the melt. r²SCAN-D3 in the DFT code relaxed the atoms without spin, in a cell whose volume the potential had set, and HSE06 was run on the result. A gap lies between a cell's highest filled and lowest empty levels at Γ. The gap without tail states leaves about four orbitals per hundred atoms out of each band. The formation energy is from the elements' crystals, with no correction. The quench is many orders of magnitude faster than any real melt's, and the glass has no hydrogen or pores, so a deposited film may be denser or lighter. This composition may crystallise or unmix when it is really melted. In tests r²SCAN-D3 lowered the potential's resting cells by 20 to 75 meV/atom, so the potential's structures are approximate. No glass with Sb and without Ge was compared with measurements. In such selenides this potential has given Sb four Se at 2.72 Å, where measured Ge–Ga–Sb–Se glasses have three at 2.58 Å, so this network may be its artefact.", "check_against_measurements": "None of these values has been checked against measurements.", "atoms_in_the_cell": {"Ga": 5, "Sb": 21, "Se": 52, "Si": 5}, "shows_crystalline_order": false, "formation_energy_ev_per_atom": -0.279, "relaxation": {"converged": true, "steps": 24, "energy_change_ev": -2.702, "largest_force_left_ev_per_angstrom": 0.036}, "structure_from_the_learned_potential": {"cubic_cell_side_angstrom": 13.586, "positions_angstrom": {"Ga": [[9.426, 12.406, 3.215], [1.53, 6.993, 8.444], [5.402, 13.009, 10.134], [11.316, 9.718, 1.827], [2.901, 1.038, 1.763]], "Sb": [[2.515, 0.956, 6.942], [0.255, 2.939, 9.44], [4.388, 5.429, 10.334], [6.93, 7.052, 7.059], [11.076, 7.622, 11.982], [9.986, 5.028, 1.136], [4.672, 3.935, 2.291], [10.055, 11.649, 12.216], [13.077, 9.244, 10.489], [7.537, 12.039, 7.783], [9.697, 1.081, 5.97], [0.74, 5.35, 2.422], [2.505, 0.792, 11.253], [6.99, 2.983, 11.874], [1.647, 9.637, 6.158], [12.822, 0.966, 12.775], [7.061, 6.906, 13.125], [1.473, 4.353, 5.851], [8.354, 4.511, 4.872], [9.42, 8.385, 4.591], [3.267, 8.77, 11.95]], "Se": [[12.022, 11.459, 0.316], [11.904, 7.532, 0.997], [12.693, 9.246, 3.812], [9.072, 5.368, 12.23], [2.241, 10.211, 2.492], [5.919, 0.456, 8.03], [3.158, 12.21, 10.026], [1.945, 13.582, 3.745], [9.066, 9.162, 12.371], [5.236, 0.882, 12.065], [0.978, 9.957, 12.482], [4.755, 10.631, 13.008], [8.187, 6.534, 2.134], [9.704, 13.404, 8.218], [5.239, 1.466, 2.002], [8.401, 2.922, 1.509], [2.317, 3.447, 1.244], [3.104, 2.431, 9.091], [9.427, 6.218, 6.599], [11.364, 3.928, 9.062], [3.511, 5.824, 7.823], [5.981, 5.401, 5.288], [6.353, 3.94, 9.545], [7.845, 13.297, 4.761], [5.395, 11.742, 2.785], [3.205, 7.179, 0.488], [8.579, 13.161, 1.022], [13.176, 6.673, 6.946], [11.869, 1.7, 1.601], [13.31, 3.629, 4.014], [1.812, 13.256, 0.075], [3.518, 2.782, 5.388], [2.438, 6.189, 4.179], [0.291, 3.25, 12.171], [0.403, 6.168, 10.451], [6.991, 8.948, 5.327], [10.55, 7.487, 9.272], [10.219, 10.12, 6.379], [11.574, 11.318, 10.087], [4.977, 7.94, 1.888], [13.544, 11.494, 6.787], [0.082, 1.851, 6.848], [5.93, 7.506, 10.597], [10.307, 1.581, 11.969], [8.994, 10.102, 2.489], [2.268, 9.263, 8.656], [5.439, 4.621, 13.28], [3.72, 11.193, 5.943], [7.112, 11.333, 10.27], [11.669, 12.784, 3.988], [13.572, 0.396, 10.048], [8.062, 2.867, 6.849]], "Si": [[4.335, 10.121, 1.589], [9.851, 1.419, 0.608], [12.247, 6.01, 8.936], [12.012, 10.886, 5.214], [3.317, 11.765, 3.778]]}}, "structure_relaxed_by_dft": {"cubic_cell_side_angstrom": 13.586, "positions_angstrom": {"Ga": [[9.303, 12.501, 3.269], [1.483, 7.199, 8.582], [6.115, 13.213, 9.993], [11.142, 9.736, 1.966], [2.863, 1.006, 1.821]], "Sb": [[2.409, 1.145, 6.835], [0.075, 2.45, 9.4], [4.202, 5.7, 10.394], [6.972, 6.566, 7.169], [10.896, 7.759, 12.194], [10.203, 4.948, 1.444], [4.716, 3.875, 2.017], [9.88, 11.766, 12.26], [13.054, 9.366, 10.483], [8.015, 12.062, 7.333], [9.803, 1.43, 5.974], [0.699, 5.429, 2.408], [2.907, 0.918, 11.231], [7.078, 3.063, 11.585], [1.407, 9.76, 6.279], [12.996, 0.668, 12.758], [7.194, 6.866, 13.09], [1.21, 4.476, 5.886], [8.107, 4.306, 4.562], [9.423, 8.368, 4.817], [3.243, 8.99, 11.827]], "Se": [[11.872, 11.285, 0.324], [11.676, 7.501, 1.228], [12.584, 9.44, 3.919], [9.714, 5.388, 12.489], [2.279, 10.036, 2.418], [6.373, 0.779, 7.775], [3.817, 12.555, 9.792], [1.958, 13.477, 3.787], [8.745, 9.086, 12.51], [5.997, 0.793, 12.093], [0.975, 10.055, 12.493], [4.768, 10.714, 13.01], [8.199, 6.157, 2.647], [10.202, 13.349, 7.883], [5.22, 1.395, 2.054], [8.418, 2.939, 1.078], [2.28, 3.377, 1.256], [2.502, 3.04, 8.865], [9.333, 5.576, 6.502], [11.48, 3.864, 8.945], [3.665, 6.459, 7.927], [5.808, 5.046, 5.394], [5.66, 3.807, 9.444], [7.89, 0.257, 4.649], [5.377, 11.641, 2.852], [3.205, 7.271, 0.327], [8.551, 13.065, 1.045], [13.114, 6.973, 7.143], [11.857, 1.684, 1.452], [12.977, 3.964, 4.033], [2.038, 13.299, 13.547], [3.19, 2.948, 5.185], [2.272, 6.299, 4.177], [0.105, 3.057, 12.008], [0.429, 6.121, 10.502], [6.992, 8.679, 5.645], [10.287, 7.129, 9.476], [10.25, 10.102, 6.615], [11.445, 11.295, 10.145], [5.077, 7.821, 1.658], [13.482, 11.779, 6.73], [13.458, 1.776, 6.752], [6.196, 7.418, 10.787], [10.199, 0.975, 11.836], [8.864, 10.099, 2.823], [1.86, 9.613, 8.867], [5.44, 4.518, 13.051], [3.655, 11.028, 5.947], [7.538, 11.322, 9.812], [11.51, 12.96, 4.039], [0.574, 0.0, 10.06], [7.934, 2.575, 7.507]], "Si": [[4.38, 10.062, 1.551], [9.851, 1.287, 0.505], [12.201, 6.038, 9.044], [11.858, 11.1, 5.291], [3.254, 11.613, 3.785]]}}, "run_times": ["a learned potential's quench at 0.5 K/ps in LAMMPS, 4 melts to a run, 4 runs (400 atoms): 5,442 to 7,999 s each on 4 vCPUs (AMD EPYC).", "a learned potential's quench of 6 small cells in LAMMPS (83 atoms): 351 s on 4 vCPUs (AMD EPYC).", "r²SCAN-D3 relaxation, 6 runs (77 to 83 atoms): 302 to 879 s each on 16 vCPUs (AMD EPYC, Intel Xeon).", "r²SCAN-D3 single point, 6 runs (77 to 83 atoms): 10 to 15 s each on 16 vCPUs (AMD EPYC).", "HSE06 single point, 6 runs (77 to 83 atoms): 29 to 66 s each on 16 vCPUs (AMD EPYC, Intel Xeon)."]}